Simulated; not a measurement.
{"formula": "ScNbCo4", "space_group": "F-43m", "property": "magnetic ground state among collinear orders", "method": {"name": "r²SCAN", "program": "dft", "known_error": "On metals of V to Ni other than oxides and halides in our tests, it told rightly whether a magnet has a net moment or is an antiferromagnet in 82 of 96, made strong magnets' net moments 14% too large on average, and gave moments to 13 of 22 that have no magnetic order. Its competing phases and elements may have used any of our builds. Put on one zero, their energies agreed within 0.13 meV per atom in nine of ten, but about one magnetic run in fifty ended in another state."}, "notes": ["The moments are spins alone, and a site's is that within a sphere whose radius is about 0.4 of its atom's shortest bond.", "The polarisation is averaged over about 0.1 eV.", "Moments that are too large can reverse the polarisation's sign, as they do in iron.", "r²SCAN puts the magnetic metals Cr, Fe and Co too low in energy beside many of their compounds, so one that has been made can seem unstable, most of all where that element is among its competing phases.", "In our tests r²SCAN made most magnetic metals' net moments too large, a few by over half. A weak moment can be several times too large, and even a large one may not be real."], "caution": "Some of these results are doubtful; see the notes after them.", "structure": {"cell": {"a": 6.82}, "sites": [["Sc", "4a", 0, 0, 0], ["Nb", "4c", 0.25, 0.25, 0.25], ["Co", "16e", 0.6252, 0.6252, 0.6252]], "relaxed_in": "r²SCAN", "starting_structure": "a calculated one from the Alexandria database"}, "values": {"magnetic_order": "ferromagnetic", "kind_of_order_is_decided_in_this_method": true, "net_moment_μB_per_formula_unit": 4.38, "magnetisation_T": 0.64, "site_moments_μB": {"Sc": -0.27, "Nb": -0.47, "Co": 1.46}, "spin_polarisation_at_fermi_level_percent": 12, "list_of_orders": [{"order": "parallel spins", "energy_meV_per_magnetic_atom": 0}, {"order": "spins opposed in 1/4 of the Co–Co pairs at 2.41 Å and half at 4.18 Å", "energy_meV_per_magnetic_atom": 24}, {"order": "spins opposed in 1/3 of the Co–Co pairs at 2.41 Å and 2/3 at 4.18 Å", "energy_meV_per_magnetic_atom": 62}, {"order": "spins opposed in 2/3 of the Co–Co pairs at 2.41 Å and 2/3 at 4.18 Å (1.1 μB on Co)", "energy_meV_per_magnetic_atom": 103}]}, "ground_state": {"method": "r²SCAN", "program": "dft", "energy_above_hull_meV_per_atom": 67}, "notes_on_the_results": {"notes": ["By their coarse meshes of k-points, the list's energies can be several meV off.", "The opposed moments on Sc and Nb are too small to count in the order's name, and over 0.5 μB they would make it ferrimagnetic.", "This is the lowest state found from nine collinear starts. The list's distances and energies, per Co, are from rougher runs with fewer k-points, on the structure relaxed from parallel spins. With the two compared states relaxed and with the full k-points, the best other state lies 17.9 meV per Co higher. The list leaves out further states, from +91 up."]}}